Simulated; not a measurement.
{"fragment": "Al(CH3)3", "formula": "AlC3H9", "covered_by": "CH3CH(CH3)O*, 5 in the cell, or 3.7 a nm²", "face": "γ-TiAl(110)", "about": "Part of a network of reactions for the thermal atomic layer deposition of TiAl on itself. The slab was cut from the crystal at rev-vdW-DF2's lattice (a = 2.808, c = 4.064 Å), and is 8.4 Å thick, with its lowest 57% of atoms held and Al outermost. Its indices are those of the usual four-atom cell, whose a is √2 times that one. In rev-vdW-DF2 it had the lowest surface energy, by only 1 to 3%, of 8 endings of 5 low-index faces that aren't polar, each in its smallest cell, at chemical potentials midway between those of the film's equilibria with its two neighbouring solids. In rev-vdW-DF2's tests of this slab with Cl, CO and an adatom, a finer k-mesh than the energies' moved an energy of adsorption by up to 0.02 eV (1.3%), a wider cell (where the site was the same) by 0.02 eV (1.4%), and more held layers by 0.09 eV (6.0%), where the percentages are of those energies' mean size. The film is taken to be this form of the crystal, though it may grow in another, or be amorphous. The clean slab has no moment in rev-vdW-DF2, but r²SCAN+rVV10 has a magnetic state that is 5 meV an atom lower, which isn't used.", "method": "Plane-wave PAW DFT in our DFT code. rev-vdW-DF2 made the structures and vibrations, from starts that learned potentials proposed, and r²SCAN+rVV10, optB88-vdW and RPBE are single points on those structures. optB88-vdW is close kin to rev-vdW-DF2, so their agreement shows little. RPBE has no dispersion, so it binds large fragments too weakly, to the slab and to each other. A star marks what is adsorbed. Energies are electronic, with no zero-point energy unless they say so. PET-MAD ran with D3 dispersion. The slab is Al48Ti36, with its lowest 48 atoms held, in a cell of 1.37 nm² by 30 Å, with a dipole correction. Its k-mesh is 2×2 shifted for structures and 3×3 for energies, which are extrapolated from a Gaussian smearing of 0.2 eV. Each energy had a search for lower electronic states. rev-vdW-DF2's also tested for a magnet, and the other methods have spin only where it found one. In a bond or a structure the slab's atoms are marked (s) and the layer's (l), and z is from the slab's highest atom under the layer alone. Atoms count as bonded within 1.22 times the sum of their covalent radii plus 0.1 Å, and hollows of different stacking aren't told apart. Wavenumbers are with the slab held still, so by the reduced mass the stretch of a bond to one of its atoms is too low, by up to about half where that atom is much the lighter. The layer is held still too, so the stretch of a heavy atom's bond to one of its light atoms can be several times too low. The layer's copies are spectators, and whatever the equation names is added to them. Every structure has that same count, which stay whole on the slab but are arranged anew, and its energy is taken against the layer alone, as its own search arranged it, which needn't be the lowest way. What is added can squeeze the spectators into the rest of a small cell, which can cost more than on a wide face at this coverage. Only a metal atom that is added, bare or in a complex, may bond to spectators, and not if one of its ligands is their like. Any other bond to one counts as another species, and so as another step. Whether such a layer would form, or last at a process's temperature, isn't tested here.", "the_layer_alone_in_rev-vdW-DF2": {"copies_by_their_bonds": {"O to 2 Al": 5}}, "known_errors": ["Against 9 binding energies of H, O and small molecules on Ru, Rh and Ir, derived from measurements, the mean absolute error was 0.33 eV (29% of the mean size) in rev-vdW-DF2, 0.49 (43%) in r²SCAN+rVV10, 0.33 (29%) in optB88-vdW and 0.29 (25%) in RPBE. In rev-vdW-DF2, all of them were too strong. RPBE's error is mostly that of NH₃ and two alkanes, which it binds too weakly or not at all. In rev-vdW-DF2, 7 differences between them of over 0.2 eV (0.61 on average) were 25% off, and 100% had the right sign. So rev-vdW-DF2 missed our pass mark (0.2 eV and 25%, with differences under 50% off and 85% right in sign). Trends between faces are barely tested. No measured case had a halogen, a precursor or a large ligand, or was on Mo or a compound.", "In all 26 whole reactions that were checked against tabulated enthalpies (of metal halides, carbonyls and RuO₄), all four methods put the way from the gaseous precursor to the film too far uphill, by a mean 1.6 to 1.9 eV a molecule (47% to 57% of the mean size). Their spread doesn't show this error, and how it's shared among the steps is unknown.", "That check is of clean faces. Among spectators only two values were checked, water's binding among O on Ru and CO's barrier to burning among O on Rh (with 0.44 of a layer, against the measured 0.5), and the mean absolute error was 0.18 eV (20% of the mean size) in rev-vdW-DF2, 0.33 (37%) in r²SCAN+rVV10, 0.18 (21%) in optB88-vdW and 0.27 (30%) in RPBE. These are too few for a pass.", "A lower arrangement may exist. A fragment that is no step's reactant has seldom had such a start.", "Of 161 random states and tops on covered faces, a search twice as long from another seed found one lower by over 0.1 eV for 29 (18%), by 1.12 eV at most, and only a higher one for 25. It found one for 1 of the 2 that had none.", "In 14 random cases with no spin in the narrower cells, VASP's r²SCAN+rVV10 gave the saddles' heights over their two ends within 0.008 eV of this program's on average (1.0% of their mean size), and 0.04 eV at worst."], "search": "The learned potential PET-MAD relaxed 56 starts, and then 32 changes to the lowest. The starts brought the free molecule down onto the layer or into a hole in it, or took its poses from the clean face, so a lower form may lie behind a barrier. Some were set aside, as it broke up (6 starts). Another learned potential relaxed the lowest again. DFT relaxed 6 of the proposed structures.", "reaction": "Al(CH3)3(g) → Al(CH3)3*", "its_energy_eV": {"covered": {"rev-vdW-DF2": -0.37, "r²SCAN+rVV10": -0.41, "optB88-vdW": -0.52, "RPBE": 0.18, "range": "0.70 eV, 189% of their mean size (0.15 eV without RPBE)", "signs": "differ, but only by RPBE's"}, "clean": {"rev-vdW-DF2": -0.98, "r²SCAN+rVV10": -1.2, "optB88-vdW": -0.94, "RPBE": -0.14}}, "rise_from_the_clean_face_eV": {"rev-vdW-DF2": 0.61, "r²SCAN+rVV10": 0.79, "optB88-vdW": 0.42, "RPBE": 0.32, "range": "0.47 eV, 88% of their mean size (0.37 eV without RPBE)", "signs": "agree"}, "entrance": {"about": "A rough estimate of what it costs to get through the layer. PET-MAD pressed the molecule through the layer onto the slab and lifted it off in several ways, and DFT relaxed only the highest point of the lowest one or two, with the height of its centre held and springs that keep its bonds from stretching far, which can raise it. A point whose layer then moved by over 0.8 Å is passed over, so the easiest way in may be lower. It lay 2.5 Å from the slab. That is no saddle, it includes any rearranging of the layer, and the factor has no entropy. The layer moved by up to 0.5 Å in that relaxation, so a point further in may lie higher.", "above_the_free_molecule_eV": {"rev-vdW-DF2": 0.13, "r²SCAN+rVV10": -0.02, "optB88-vdW": -0.04, "RPBE": 2.13, "range": "2.17 eV, 374% of their mean size (0.17 eV without RPBE)", "signs": "differ"}, "°C": [200, 300, 400], "log10_Boltzmann_factor": {"rev-vdW-DF2": [-1.4, -1.1, -1.0], "r²SCAN+rVV10": [0.0, 0.0, 0.0], "optB88-vdW": [0.0, 0.0, 0.0], "RPBE": [-22.7, -18.7, -16.0], "range": [22.7, 18.7, 16.0], "range_without_RPBE": [1.4, 1.1, 1.0]}}, "in_rev-vdW-DF2": {"bonded": "it lies clear of the slab", "bonded_on_the_clean_face": "Al to 4 Al and 1 Ti; C to 1 Al (×2)", "bonds_to_the_slab_Å": "none, and the nearest contact is 5.00 Å", "own_bonds_Å": {"Al1–C2": 1.97, "Al1–C6": 1.97, "Al1–C10": 1.97}, "bader_charge_e": 0.0, "bader_charges_e": {"Al1": 2.25, "C2": -0.72, "C6": -0.72, "C10": -0.72}, "work_function_eV": {"the_layer_alone": 2.9, "with_it": 3.01}, "wavenumbers_cm-1": "26 34 46 48 80 87 106 111 136 173 173 181 504 545 555 573 624 633 692 731 732 1180 1182 1185 1397 1400 1401 1403 1405 1410 2921 2922 2926 2983 2984 2990 2999 3008 3008", "to_the_nearest_spectators_Å": ["H9–H(l) 2.34", "H3–H(l) 2.51", "Al1–H(l) 2.60"], "structure_Å": "Al1 0.00 0.00 6.22; C2 -1.34 -1.40 6.56; H3 -1.18 -2.30 5.94; H4 -1.27 -1.74 7.61; H5 -2.37 -1.06 6.41; C6 1.84 -0.51 5.74; H7 2.12 -1.49 6.14; H8 2.58 0.23 6.09; H9 1.97 -0.57 4.64; C10 -0.41 1.88 6.62; H11 -0.19 2.09 7.69; H12 0.20 2.59 6.04; H13 -1.47 2.14 6.47; H(l) 3.18 0.33 2.86; H(l) -0.65 -2.75 3.53; H(l) -0.29 0.36 3.66"}, "notes": ["Al(CH3)3* is bound differently on the clean face (Al to 4 Al and 1 Ti; C to 1 Al (×2)), so the two faces' values are of unlike states."], "doubts": ["Some of these results are doubtful; see the notes after them."], "notes_on_the_results": {"doubts": ["In rev-vdW-DF2 1 of 6 starts of Al(CH3)3* didn't stay as they were. The lowest of those became Al(CH3)2* + CH3*, 0.50 eV above the given state, which may be short-lived.", "On PET-MAD 6 of 56 starts of Al(CH3)3* broke up, so it may split where it reaches the slab, as most of those starts put it in a ready hole in the layer. Its state is only the lowest that stayed whole.", "In rev-vdW-DF2 2 of 5 starts of Al(CH3)3* on the clean face didn't stay as they were. The lowest of those became Al(CH3)* + 2 CH3*, 0.21 eV below the given state, which may be short-lived."]}, "run_times": ["a search for a fragment's layers with the learned potential PET-MAD (216 atoms): 9,014 s on 16 vCPUs (AMD EPYC).", "anneals by molecular dynamics, and relaxations with a learned potential, and not DFT (139 atoms): 135 s on one shared H100.", "relaxations with a learned potential, and not DFT, 2 runs (139 to 152 atoms): 2 s each on one shared H100.", "rev-vdW-DF2 relaxation of a slab in our DFT code, 10 runs (139 to 152 atoms): 159 to 319 s each on 16 vCPUs (AMD EPYC).", "rev-vdW-DF2 single point on a slab in our DFT code, with a search for lower electronic states, 6 runs (139 to 152 atoms): 36 to 886 s each on 16 vCPUs (AMD EPYC, Intel Xeon).", "a search for a fragment's poses with the learned potential PET-MAD (97 atoms): 925 s on 16 vCPUs (Intel Xeon).", "a search for a fragment's poses among spectators with the learned potential PET-MAD (152 atoms): 1,746 s on 16 vCPUs (AMD EPYC).", "r²SCAN+rVV10 single point on a slab in our DFT code, with a search for lower electronic states, 4 runs (139 to 152 atoms): 179 to 313 s each on 16 vCPUs (AMD EPYC, Intel Xeon).", "optB88-vdW single point on a slab in our DFT code, with a search for lower electronic states, 4 runs (139 to 152 atoms): 69 to 126 s each on 16 vCPUs (AMD EPYC, Intel Xeon).", "RPBE single point on a slab in our DFT code, with a search for lower electronic states, 4 runs (139 to 152 atoms): 48 to 66 s each on 16 vCPUs (AMD EPYC).", "rev-vdW-DF2 force constants of an adsorbate by finite differences in our DFT code, 3 runs (152 atoms): 482 to 730 s each on 16 vCPUs (AMD EPYC, Intel Xeon).", "rev-vdW-DF2 relaxation with a molecule's height held in our DFT code, with the learned potential PET-MAD choosing the steps, 2 runs (152 atoms): 157 to 491 s each on 16 vCPUs (Intel Xeon)."]}